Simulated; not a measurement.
{"material": "Cu(001) on ZrO₂(110) (polar orthorhombic hafnia structure)", "family": "metal films on oxides and halides", "design": {"metal": "Cu(001)", "substrate": "o-ZrO2(110)"}, "interface": "Cu(001) on ZrO₂(110) (polar orthorhombic hafnia structure)", "metal_structure": "fcc", "model": "A clean film on a clean face, at 0 K. It is strained to a common cell with at least six of its atoms to a layer, and never to a smaller one or a multiple of that, even where the two lattices match, so it usually meets the face at many different sites. The work of adhesion is the work to part them, or twice the metal's surface energy if that is less. The contact angle follows from it by the Young–Dupré equation.", "method": "r²SCAN+rVV10 with PAW at 450 eV, in the DFT code. The learned potential PET-MAD searched for the face's reconstruction and the film's placing, and DFT relaxed the lowest that it found, with the ceramic's lower half held and the film's outer layers rigid. There is no dipole correction. Each material's crystal and surface energy, and an insulator's band edges, were calculated once beforehand, and aren't among this design's timed runs.", "check_against_measurements": {"summary": "The work of adhesion was compared with published wetting, mostly read at second hand (Harding 1970, Ogino 1973, Li 1992, Gladkikh 2015, and others). Nearly all is of liquid drops, whose works were divided by 0.78, the median ratio of the liquids' measured tensions to the calculated surface energies. On 46 pairs, changes were 0.73 J/m² off, against 0.84 for predicting none, but changes of substrate alone were no better than predicting none, and Fe, Co and Ni on silica came out about 1 J/m² too low. So the least change is supported only for a change of metal. A single contact angle, fitted to all pairs, does better, at 0.60. Pairs that reacted in the laboratory were left out, though some are allowed here, such as Ti on MgO. The angle was not scored, and the height and the barrier are unchecked. Three pairs that were found later, on Y₂O₃ and BaTiO₃, were missed by 0.4 to 0.6 J/m², and leave those figures nearly as they are. Only 16 of the listed crystals were compared, so the rest are unchecked, as are films of Sb, Bi and compounds.", "properties": {"work of adhesion": {"bar": "missed, with an error in a change of 0.73 J/m² where at most 0.45 was allowed, and 73% of signs right where 80% were needed", "least_change_taken_as_resolved": "0.8 J/m²"}}, "failed": {"a work of adhesion's change between two substrates": "an error in a change of 0.68 J/m², against a bar of 0.45 and 0.60 for predicting no change"}}, "work_of_adhesion_J_per_m2": 1.51, "work_to_part_J_per_m2": 1.51, "work_to_part_before_sides_relax_J_per_m2": 1.77, "work_to_part_by_PET_MAD_J_per_m2": 1.19, "given_back_as_sides_relax_J_per_m2": {"film": 0.08, "ceramic": 0.18}, "contact_angle_degrees": 105, "metal_surface_energy_J_per_m2": 2.02, "ceramic_surface_energy_mean_of_both_faces_J_per_m2": 1.87, "first_layer_above_highest_ceramic_atom_angstrom": 2.08, "first_layer_to_nearest_ceramic_atom": {"Cu–O": {"least_angstrom": 1.96, "mean_angstrom": 2.58, "film_atoms": 6, "film_atoms_near_the_least": 3, "near_means_within_angstrom": 0.35}, "Cu–Zr": {"least_angstrom": 2.83, "mean_angstrom": 3.01, "film_atoms": 6, "film_atoms_near_the_least": 5, "near_means_within_angstrom": 0.35}}, "in_the_top_angstrom_of_a_cell_of_the_bare_face": "4 O and 2 Zr", "area_angstrom2": 37.2, "film_principal_strains": [0.0096, -0.0326], "angle_as_laid_between_film_shortest_in_plane_bond_and_face_shortest_repeat_degrees": 0.0, "k_mesh": [5, 4, 1], "electron_barrier_with_HSE06_edges_eV": 2.13, "ceramic_HSE06_gap_on_its_mesh_eV": 5.52, "barrier_range_over_the_middle_atoms_eV": 0.26, "barrier_definition": "The bulk's HSE06 conduction edge, lined up on the electrostatic potential at the slab's middle atoms, less the slab's r²SCAN+rVV10 Fermi level. The range is the span of those atoms' line-ups. That span is between single sites of a thin, relaxed slab, and isn't the mean's error. In 173 test designs the innermost atoms alone moved the mean by at most about 0.25 eV.", "bulk_HSE06_and_r2SCAN_edges_seconds_on_16_CPUs": 137, "crystals": ["ZrO₂ is indexed in Pca21, with a = 5.271 Å, b = 5.061 Å, c = 5.084 Å, as DFT relaxed it. It started from the Materials Project's entry mp-556605, which PET-MAD relaxed first."], "structure_relaxed_by_PET_MAD": {"cell_angstrom": [[0.0, 5.084, 0.0], [-7.308, 0.0, 0.0], [0.0, 0.0, 27.984]], "elements": ["O", "O", "O", "Zr", "Zr", "O", "O", "Zr", "Zr", "O", "O", "O", "O", "O", "O", "Zr", "Zr", "O", "O", "Zr", "Zr", "O", "O", "O", "O", "O", "O", "Zr", "Zr", "O", "O", "Zr", "Zr", "O", "O", "O", "Cu", "Cu", "Cu", "Cu", "Cu", "Cu", "Cu", "Cu", "Cu", "Cu", "Cu", "Cu", "Cu", "Cu", "Cu", "Cu", "Cu", "Cu", "Cu", "Cu", "Cu", "Cu", "Cu", "Cu"], "positions_angstrom": [[-2.486, 1.207, 5.5], [-6.895, 3.432, 5.522], [-2.376, 3.839, 5.686], [-4.077, 0.016, 5.941], [-0.707, 5.009, 5.969], [-5.995, 0.846, 6.035], [-4.48, 3.279, 6.818], [-2.503, 2.534, 7.251], [-6.332, 2.565, 7.267], [-0.806, 1.271, 7.598], [-3.681, 0.742, 7.717], [-0.748, 3.832, 7.718], [-5.965, 1.264, 9.092], [-3.103, 3.255, 9.13], [-5.863, 3.813, 9.201], [-0.378, 0.022, 9.422], [-4.197, 5.067, 9.591], [-2.206, 0.711, 10.001], [-0.688, 3.256, 10.484], [-6.024, 2.536, 10.886], [-2.518, 2.551, 11.033], [-4.359, 1.26, 11.277], [-7.107, 0.714, 11.345], [-4.246, 3.801, 11.37], [-2.177, 1.278, 12.758], [-6.555, 3.262, 12.779], [-2.082, 3.811, 12.855], [-3.882, -0.001, 13.11], [-0.39, 5.053, 13.172], [-5.709, 0.693, 13.699], [-4.203, 3.289, 14.264], [-2.228, 2.493, 14.532], [-6.091, 2.495, 14.618], [-0.545, 1.252, 14.804], [-3.252, 0.755, 14.971], [-0.47, 3.721, 14.952], [-10.407, 5.945, 16.922], [-7.904, 6.185, 16.901], [-12.802, 6.104, 17.168], [-10.344, 8.515, 17.167], [-7.891, 8.748, 16.95], [-12.754, 8.611, 17.207], [-11.544, 7.298, 18.91], [-9.112, 7.297, 18.82], [-6.733, 7.373, 18.869], [-11.542, 4.806, 18.904], [-9.116, 4.812, 18.814], [-6.727, 4.838, 18.865], [-10.347, 6.071, 20.703], [-7.911, 6.071, 20.703], [-12.782, 6.071, 20.703], [-10.347, 8.614, 20.703], [-7.911, 8.614, 20.703], [-12.782, 8.614, 20.703], [-11.565, 7.342, 22.484], [-9.129, 7.342, 22.484], [-6.693, 7.342, 22.484], [-11.565, 4.8, 22.484], [-9.129, 4.8, 22.484], [-6.693, 4.8, 22.484]]}, "structure_relaxed_by_DFT": {"cell_angstrom": [[0.0, 5.084, 0.0], [-7.308, 0.0, 0.0], [0.0, 0.0, 27.984]], "elements": ["O", "O", "O", "Zr", "Zr", "O", "O", "Zr", "Zr", "O", "O", "O", "O", "O", "O", "Zr", "Zr", "O", "O", "Zr", "Zr", "O", "O", "O", "O", "O", "O", "Zr", "Zr", "O", "O", "Zr", "Zr", "O", "O", "O", "Cu", "Cu", "Cu", "Cu", "Cu", "Cu", "Cu", "Cu", "Cu", "Cu", "Cu", "Cu", "Cu", "Cu", "Cu", "Cu", "Cu", "Cu", "Cu", "Cu", "Cu", "Cu", "Cu", "Cu"], "positions_angstrom": [[-2.486, 1.207, 5.5], [-6.895, 3.432, 5.522], [-2.376, 3.839, 5.686], [-4.077, 0.016, 5.941], [-0.707, 5.009, 5.969], [-5.995, 0.846, 6.035], [-4.48, 3.279, 6.818], [-2.503, 2.534, 7.251], [-6.332, 2.565, 7.267], [-0.806, 1.271, 7.598], [-3.681, 0.742, 7.717], [-0.748, 3.832, 7.718], [-5.965, 1.264, 9.092], [-3.103, 3.255, 9.13], [-5.863, 3.813, 9.201], [-0.378, 0.022, 9.422], [-4.197, 5.067, 9.591], [-2.206, 0.711, 10.001], [-0.689, 3.247, 10.46], [-6.028, 2.536, 10.89], [-2.518, 2.556, 11.038], [-4.358, 1.266, 11.267], [-7.099, 0.706, 11.333], [-4.246, 3.805, 11.361], [-2.161, 1.276, 12.737], [-6.554, 3.261, 12.768], [-2.07, 3.81, 12.829], [-3.873, -0.001, 13.112], [-0.383, 5.055, 13.177], [-5.707, 0.69, 13.696], [-4.191, 3.288, 14.238], [-2.216, 2.496, 14.508], [-6.082, 2.495, 14.61], [-0.542, 1.249, 14.805], [-3.242, 0.748, 14.944], [-0.468, 3.729, 14.94], [-10.402, 5.986, 16.892], [-7.895, 6.163, 16.883], [-12.797, 6.08, 17.127], [-10.38, 8.551, 17.114], [-7.915, 8.726, 16.933], [-12.775, 8.6, 17.173], [-11.554, 7.302, 18.86], [-9.128, 7.315, 18.751], [-6.739, 7.351, 18.816], [-11.557, 4.806, 18.844], [-9.131, 4.824, 18.764], [-6.734, 4.825, 18.814], [-10.357, 6.069, 20.629], [-7.921, 6.069, 20.629], [-12.793, 6.069, 20.629], [-10.357, 8.612, 20.629], [-7.921, 8.612, 20.629], [-12.793, 8.612, 20.629], [-11.575, 7.34, 22.409], [-9.139, 7.34, 22.409], [-6.703, 7.34, 22.409], [-11.575, 4.798, 22.409], [-9.139, 4.798, 22.409], [-6.703, 4.798, 22.409]]}, "run_times": ["search of a film's placings with PET-MAD (60 atoms): 50 s on 16 vCPUs (AMD EPYC).", "r²SCAN+rVV10 relaxation of a slab, 5 runs (24 to 60 atoms): 27 to 146 s each on 16 vCPUs (AMD EPYC).", "r²SCAN+rVV10 levels of a slab (60 atoms): 61 s on 16 vCPUs (AMD EPYC)."]}